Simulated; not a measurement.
{"formula": "FeRuPtAl", "space_group": "F-43m", "property": "magnetic ground state among collinear orders", "method": {"name": "r²SCAN", "program": "dft", "known_error": "On metals of V to Ni other than oxides and halides in our tests, it told rightly whether a magnet has a net moment or is an antiferromagnet in 82 of 96, made strong magnets' net moments 14% too large on average, and gave moments to 13 of 22 that have no magnetic order. Its competing phases and elements may have used any of our builds. Put on one zero, their energies agreed within 0.13 meV per atom in nine of ten, but about one magnetic run in fifty ended in another state."}, "notes": ["The moments are spins alone, and a site's is that within a sphere whose radius is about 0.4 of its atom's shortest bond.", "The values with spin–orbit coupling rest on a further run, with no atom moved and the spins started along c. All the others leave it out.", "Moments that are too large can reverse the polarisation's sign, as they do in iron.", "r²SCAN puts the magnetic metals Cr, Fe and Co too low in energy beside many of their compounds, so one that has been made can seem unstable, most of all where that element is among its competing phases.", "In our tests r²SCAN made most magnetic metals' net moments too large, a few by over half. A weak moment can be several times too large, and even a large one may not be real.", "The magnetic orders were compared without spin–orbit coupling, which is strong on Ru, and can change which is lowest."], "caution": "Some of these results are doubtful; see the notes after them.", "values": {"magnetic_order": "ferromagnetic", "kind_of_order_is_decided_in_this_method": true, "net_moment_μB_per_formula_unit": 4.54, "magnetisation_T": 0.97, "site_moments_μB": {"Fe": 3.36, "Ru": 0.92, "Pt": 0.3}, "spin_polarisation_at_fermi_level_percent": -49, "with_spin_orbit": {"sizes_of_spin_moments_μB": {"Fe": 3.36, "Ru": 0.91, "Pt": 0.3}, "net_spin_moment_μB_per_formula_unit": 4.53}, "without_it_on_the_same_k_points": {"sizes_of_spin_moments_μB": {"Fe": 3.36, "Ru": 0.92, "Pt": 0.3}, "net_spin_moment_μB_per_formula_unit": 4.53}, "list_of_orders": [{"order": "parallel spins", "energy_meV_per_magnetic_atom": 0}, {"order": "spins opposed in 1/3 of the Fe–Fe pairs at 4.26 Å and 1/3 at 6.03 Å", "energy_meV_per_magnetic_atom": 88}, {"order": "spins opposed in 2/3 of the Fe–Fe pairs at 4.26 Å and none at 6.03 Å", "energy_meV_per_magnetic_atom": 111}, {"order": "spins opposed in 2/3 of the Fe–Fe pairs at 4.26 Å and 1/3 at 6.03 Å", "energy_meV_per_magnetic_atom": 122}]}, "structure": {"cell": {"a": 6.025}, "sites": [["Fe", "4a", 0, 0, 0], ["Ru", "4c", 0.25, 0.25, 0.25], ["Pt", "4d", 0.75, 0.75, 0.75], ["Al", "4b", 0.5, 0.5, 0.5]], "relaxed_in": "r²SCAN", "starting_structure": "a calculated one from the Alexandria database"}, "ground_state": {"method": "r²SCAN", "program": "dft", "energy_above_hull_meV_per_atom": 6}, "notes_on_the_results": {"notes": ["By their coarse meshes of k-points, the list's energies can be several meV off.", "The polarisation is averaged over about 0.1 eV, and is negative since it favours the minority spin.", "This is the lowest state found from seven collinear starts. The list's distances and energies, per Fe, are from rougher runs with fewer k-points, on the structure relaxed from parallel spins. With the two compared states relaxed and with the full k-points, the best other state of short period (spins opposed in 2/3 of the pairs at 4.26 Å and none at 6.03 Å) lies 116 meV per Fe higher. An order that turns over less often, as with two layers up and two down, or unevenly, as with one spin in four, lies closer to parallel spins, at +88 meV per Fe in the rougher runs, but isn't counted as the best other state. The list leaves out further states, from +170 up.", "It isn't a half-metal: the minority spin has a gap of 0.31 eV, but the Fermi level lies 0.24 eV above it."]}}